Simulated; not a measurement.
{"material": "amorphous Ca₀.₉Sc₀.₁O₁.₀₅ on Ge", "family": "amorphous insulators on silicon, germanium and other cubic channels", "design": {"channel": "Ge", "host": "Ca", "guest": "Sc", "share": 0.1, "nitrogen": 0}, "what": "one periodic stack of amorphous Ca₀.₉Sc₀.₁O₁.₀₅ and Ge(001), with two interfaces", "formula": "Ca59Sc6Ge88O84", "method": "A stack is periodic, with two abrupt interfaces on Ge(001), and has no native oxide, interlayer, hydrogen or fixed charge. The insulator has just enough extra anions to take the electrons of the faces' cut bonds. The insulator was melted and quenched between the faces by the learned potential PET-MAD, with every mass set to 25 u, under restraints that keep the channel whole, its back bonds free of anions, the anions apart and the film unpolarised. Then r²SCAN relaxed it for up to about eight steps at one k-point, with the channel's inner planes held, and lined up the two sides by the potentials at their atoms. The insulator's edges are medians over 6 cells of the glass alone, which PET-MAD quenched and r²SCAN relaxed. They are from PBE0 with 1/ε∞ of exact exchange, in one snapshot of PET-MAD's zero-point and 300 K vibrations. The channel's edges are HSE06's at r²SCAN's lattice, with the valence edge raised as spin–orbit coupling raises r²SCAN's. The code is our DFT code, but for the channel's lattice and spin–orbit shift and the glass's ε∞, which are VASP's.", "check_against_measurements": {"summary": "This method failed its check, against internal photoemission from one group on 12 channels and photoemission from seven groups on silicon. Between channels, a change in the insulator's conduction edge over the channel's valence edge was 0.68 eV off (root mean square), where 0.5 was allowed and predicting no change gives 0.70. A change of insulator was 0.69 eV off for electrons, against 0.64, and 0.87 for holes, against 0.92. Without silica, both were about twice as far off as predicting no change. Against internal photoemission, the conduction edges of insulators other than silica lay 0.5 eV too low on silicon, on average, and 0.5 eV too high on germanium. Barriers for holes were 0.7 eV too high on average, and Al₂O₃'s and HfO₂'s on silicon 0.9 to 2.3 eV too high. Nine of the alloy channels weren't compared, SiGe among them. The channel's gap, which the barrier for electrons subtracts, is unchecked, as are the density, the permittivity and the bonds.", "properties": {}}, "caveats": ["The potential feels no long-range field, and it sets where the ions near the interface end up, and so the interface's dipole. Melting eight pairs again in r²SCAN moved their mean barriers by up to 0.7 eV, and the standard errors leave that out.", "A stack has a gap if r²SCAN gives it over 0.3 eV at its one k-point. The others are averaged in, and the mean is unsound if they are the majority.", "By our own rule, a cell is partly crystallised if its cations' strongest Bragg peak is over half a perfect crystal's. Glassy ones have 0.15 to 0.4 of it, and some lie between.", "The hybrid's gaps of these glasses can miss those of real films by about 2 eV either way. Silica's is 9.9 eV against a measured 8.9 (Afanas'ev and Stesmans, 2000)."], "this_stack": {"electron_barrier_ev": 1.927, "hole_barrier_ev": 2.427, "r2scan_gap_at_one_k_point_ev": 0.963}, "mean_of_all_stacks": {"electron_barrier_ev": 2.109, "hole_barrier_ev": 2.244, "percent_with_a_gap": 80.0}, "partly_crystallised": false, "strongest_bragg_peak_of_the_cations": 0.189, "mean_atom_of_the_channel_faces": {"bonds_to_insulator_anions": 2.0, "bonds_to_insulator_cations": 0.0, "bonds_along_the_face": 0.0, "share_with_under_four_bonds": 0.0}, "largest_force_left_ev_angstrom": 0.203, "quench_ps": 13.8, "structure_from_learned_potential": {"lattice_angstrom": [[11.361, 0.0, 0.0], [0.0, 11.361, 0.0], [0.0, 0.0, 35.562]], "sites_fractional": [["Ge", 0.0073, 0.0269, 0.4012], ["Ge", 0.2463, 0.2273, 0.394], ["Ge", 0.0215, 0.5254, 0.4056], ["Ge", 0.2226, 0.7462, 0.4043], ["Ge", 0.5272, 0.0277, 0.4008], ["Ge", 0.7373, 0.2394, 0.4001], ["Ge", 0.5169, 0.5283, 0.3979], ["Ge", 0.7434, 0.7429, 0.4021], ["Ge", 0.1286, 0.3839, 0.3625], ["Ge", 0.3847, 0.1176, 0.3564], ["Ge", 0.1171, 0.8797, 0.3617], ["Ge", 0.368, 0.6378, 0.3624], ["Ge", 0.625, 0.3791, 0.3608], ["Ge", 0.8738, 0.133, 0.3592], ["Ge", 0.6315, 0.8813, 0.3618], ["Ge", 0.8805, 0.6262, 0.3627], ["Ge", 0.0035, 0.2569, 0.3209], ["Ge", 0.2484, 0.9957, 0.3198], ["Ge", 0.9993, 0.7518, 0.3209], ["Ge", 0.2536, 0.5045, 0.3211], ["Ge", 0.503, 0.2544, 0.3194], ["Ge", 0.7534, 0.0021, 0.3201], ["Ge", 0.5007, 0.7557, 0.3217], ["Ge", 0.7536, 0.5016, 0.3213], ["Ge", 0.125, 0.125, 0.2795], ["Ge", 0.375, 0.375, 0.2795], ["Ge", 0.125, 0.625, 0.2795], ["Ge", 0.375, 0.875, 0.2795], ["Ge", 0.625, 0.125, 0.2795], ["Ge", 0.875, 0.375, 0.2795], ["Ge", 0.625, 0.625, 0.2795], ["Ge", 0.875, 0.875, 0.2795], ["Ge", 0.0, 0.0, 0.2396], ["Ge", 0.25, 0.25, 0.2396], ["Ge", 0.0, 0.5, 0.2396], ["Ge", 0.25, 0.75, 0.2396], ["Ge", 0.5, 0.0, 0.2396], ["Ge", 0.75, 0.25, 0.2396], ["Ge", 0.5, 0.5, 0.2396], ["Ge", 0.75, 0.75, 0.2396], ["Ge", 0.125, 0.375, 0.1997], ["Ge", 0.375, 0.125, 0.1997], ["Ge", 0.125, 0.875, 0.1997], ["Ge", 0.375, 0.625, 0.1997], ["Ge", 0.625, 0.375, 0.1997], ["Ge", 0.875, 0.125, 0.1997], ["Ge", 0.625, 0.875, 0.1997], ["Ge", 0.875, 0.625, 0.1997], ["Ge", 0.0, 0.25, 0.1597], ["Ge", 0.25, 0.0, 0.1597], ["Ge", 0.0, 0.75, 0.1597], ["Ge", 0.25, 0.5, 0.1597], ["Ge", 0.5, 0.25, 0.1597], ["Ge", 0.75, 0.0, 0.1597], ["Ge", 0.5, 0.75, 0.1597], ["Ge", 0.75, 0.5, 0.1597], ["Ge", 0.125, 0.125, 0.1198], ["Ge", 0.375, 0.375, 0.1198], ["Ge", 0.125, 0.625, 0.1198], ["Ge", 0.375, 0.875, 0.1198], ["Ge", 0.625, 0.125, 0.1198], ["Ge", 0.875, 0.375, 0.1198], ["Ge", 0.625, 0.625, 0.1198], ["Ge", 0.875, 0.875, 0.1198], ["Ge", 0.001, 0.999, 0.0785], ["Ge", 0.2506, 0.2493, 0.0785], ["Ge", 0.9988, 0.5008, 0.0789], ["Ge", 0.2511, 0.7497, 0.0807], ["Ge", 0.5062, 0.9935, 0.0805], ["Ge", 0.7535, 0.2522, 0.0755], ["Ge", 0.5053, 0.496, 0.0768], ["Ge", 0.7516, 0.7454, 0.0763], ["Ge", 0.1184, 0.3722, 0.0386], ["Ge", 0.3898, 0.1249, 0.0422], ["Ge", 0.1325, 0.8767, 0.0406], ["Ge", 0.372, 0.625, 0.0407], ["Ge", 0.643, 0.3919, 0.0312], ["Ge", 0.8816, 0.1178, 0.0353], ["Ge", 0.6203, 0.8681, 0.0363], ["Ge", 0.8836, 0.6246, 0.0343], ["Ge", 0.9906, 0.2603, 0.993], ["Ge", 0.2737, 0.9913, 0.0029], ["Ge", 0.0312, 0.7409, 0.997], ["Ge", 0.2295, 0.5179, 0.0019], ["Ge", 0.5355, 0.2254, 0.0013], ["Ge", 0.7377, 0.0018, 0.9961], ["Ge", 0.4702, 0.7619, 0.9972], ["Ge", 0.8108, 0.4882, 0.9829], ["Ca", 0.5576, 0.8281, 0.9049], ["Ca", 0.6965, 0.1372, 0.7363], ["O", 0.9441, 0.7872, 0.7795], ["Ca", 0.4043, 0.2592, 0.6099], ["Ca", 0.3526, 0.0279, 0.5714], ["Ca", 0.0837, 0.7967, 0.5867], ["Ca", 0.2956, 0.7995, 0.5079], ["O", 0.5092, 0.7067, 0.953], ["O", 0.603, 0.248, 0.6219], ["Ca", 0.4835, 0.9447, 0.7019], ["Sc", 0.8031, 0.9466, 0.5672], ["O", 0.6316, 0.1344, 0.4176], ["O", 0.1005, 0.4264, 0.5656], ["O", 0.2777, 0.3342, 0.7016], ["Sc", 0.4606, 0.1008, 0.7868], ["O", 0.4595, 0.2366, 0.9588], ["Ca", 0.074, 0.634, 0.7771], ["Ca", 0.7596, 0.846, 0.6658], ["O", 0.8806, 0.8248, 0.857], ["Ca", 0.4968, 0.5943, 0.8238], ["O", 0.7167, 0.6455, 0.6871], ["O", 0.6279, 0.6363, 0.4096], ["O", 0.4539, 0.735, 0.8626], ["O", 0.7872, 0.2849, 0.527], ["O", 0.6525, 0.5158, 0.6063], ["O", 0.2945, 0.459, 0.9618], ["Ca", 0.4078, 0.3616, 0.4775], ["Ca", 0.2386, 0.3156, 0.5417], ["O", 0.2281, 0.4213, 0.49], ["O", 0.4932, 0.1224, 0.7332], ["Ca", 0.5905, 0.047, 0.6279], ["Ca", 0.0966, 0.2258, 0.7116], ["O", 0.4112, 0.1001, 0.652], ["O", 0.9004, 0.3157, 0.6098], ["O", 0.075, 0.3297, 0.767], ["O", 0.7881, 0.0052, 0.6204], ["O", 0.6233, 0.1814, 0.8879], ["O", 0.1211, 0.6379, 0.4225], ["O", 0.909, 0.1102, 0.8893], ["O", 0.6406, 0.5463, 0.5183], ["Ca", 0.2842, 0.5117, 0.6724], ["Ca", 0.1031, 0.3036, 0.4618], ["O", 0.8173, 0.2836, 0.8099], ["O", 0.306, 0.0436, 0.8048], ["Ca", 0.7817, 0.4381, 0.4851], ["O", 0.2893, 0.8516, 0.6943], ["O", 0.4856, 0.502, 0.445], ["Ca", 0.2518, 0.9182, 0.7584], ["Ca", 0.6341, 0.8647, 0.7767], ["O", 0.7617, 0.9957, 0.5121], ["O", 0.4546, 0.5772, 0.6968], ["Ca", 0.1365, 0.1481, 0.7942], ["O", 0.0212, 0.7993, 0.9511], ["Ca", 0.7713, 0.5938, 0.5637], ["Ca", 0.1064, 0.0636, 0.5498], ["O", 0.7719, 0.9661, 0.9494], ["O", 0.9864, 0.0249, 0.8022], ["Ca", 0.3206, 0.8963, 0.8481], ["Sc", 0.9386, 0.3482, 0.5545], ["Ca", 0.2648, 0.2629, 0.9557], ["O", 0.138, 0.0513, 0.7326], ["Ca", 0.51, 0.5004, 0.565], ["O", 0.2224, 0.0519, 0.961], ["O", 0.8553, 0.3335, 0.9771], ["O", 0.2259, 0.9193, 0.6035], ["Sc", 0.027, 0.8726, 0.8269], ["O", 0.3577, 0.8675, 0.9828], ["O", 0.8027, 0.2832, 0.4419], ["O", 0.1745, 0.6714, 0.6329], ["O", 0.4495, 0.8733, 0.761], ["O", 0.1606, 0.697, 0.5388], ["Ca", 0.2198, 0.8646, 0.9282], ["O", 0.9819, 0.4659, 0.4492], ["Ca", 0.0836, 0.5484, 0.5063], ["Ca", 0.7249, 0.3831, 0.6446], ["Ca", 0.3643, 0.691, 0.7402], ["O", 0.6575, 0.6618, 0.7848], ["O", 0.2656, 0.9985, 0.5154], ["Ca", 0.842, 0.6598, 0.8192], ["O", 0.9586, 0.0012, 0.4473], ["O", 0.2353, 0.1779, 0.5844], ["O", 0.339, 0.5679, 0.7889], ["Ca", 0.5675, 0.9775, 0.5001], ["Ca", 0.6233, 0.5341, 0.7297], ["O", 0.5554, 0.0265, 0.5648], ["Ca", 0.8682, 0.3485, 0.7511], ["Ca", 0.8923, 0.8672, 0.488], ["O", 0.6369, 0.0733, 0.8], ["O", 0.1236, 0.9408, 0.8764], ["O", 0.9687, 0.9215, 0.5502], ["O", 0.1529, 0.2779, 0.844], ["Ca", 0.3405, 0.7916, 0.6347], ["O", 0.4249, 0.6632, 0.5917], ["O", 0.8965, 0.5383, 0.7667], ["O", 0.6442, 0.125, 0.9818], ["O", 0.3232, 0.2109, 0.8964], ["Ca", 0.8589, 0.1512, 0.4876], ["Ca", 0.3795, 0.5842, 0.9185], ["Ca", 0.8927, 0.1488, 0.6496], ["O", 0.3061, 0.4189, 0.6164], ["O", 0.1179, 0.6135, 0.982], ["Ca", 0.8444, 0.6954, 0.7318], ["Ca", 0.5654, 0.6401, 0.6477], ["Ca", 0.5531, 0.8043, 0.5733], ["O", 0.4939, 0.8031, 0.5123], ["O", 0.1836, 0.6014, 0.7239], ["Ca", 0.9237, 0.9207, 0.91], ["O", 0.848, 0.5502, 0.9403], ["Sc", 0.3247, 0.3147, 0.8519], ["Ca", 0.9955, 0.385, 0.8247], ["Ca", 0.2358, 0.6236, 0.8443], ["O", 0.3017, 0.2373, 0.4405], ["O", 0.749, 0.7862, 0.572], ["O", 0.4429, 0.264, 0.8111], ["O", 0.0339, 0.5734, 0.8423], ["Ca", 0.5835, 0.6705, 0.4756], ["Ca", 0.1073, 0.1405, 0.8927], ["Ca", 0.8316, 0.0922, 0.8324], ["O", 0.4662, 0.991, 0.444], ["O", 0.9039, 0.5036, 0.5288], ["O", 0.2585, 0.8236, 0.4448], ["O", 0.0641, 0.2444, 0.9503], ["Ca", 0.4635, 0.2627, 0.6938], ["O", 0.6651, 0.3438, 0.7112], ["O", 0.7658, 0.7688, 0.4503], ["O", 0.6947, 0.9403, 0.7195], ["O", 0.5462, 0.8485, 0.6416], ["O", 0.08, 0.1619, 0.653], ["O", 0.0354, 0.225, 0.5169], ["O", 0.4285, 0.9672, 0.9001], ["Ca", 0.1236, 0.3164, 0.6198], ["O", 0.1835, 0.7933, 0.8071], ["Ca", 0.6318, 0.2619, 0.8317], ["Ca", 0.9508, 0.9759, 0.7377], ["Ca", 0.2488, 0.4256, 0.756], ["Ca", 0.0344, 0.6195, 0.9142], ["Ca", 0.7761, 0.1795, 0.9282], ["Ca", 0.2385, 0.5728, 0.584], ["Ca", 0.2232, 0.0341, 0.6603], ["Ca", 0.1151, 0.7458, 0.6868], ["O", 0.3779, 0.4739, 0.8655], ["Sc", 0.4723, 0.1311, 0.9112], ["O", 0.8866, 0.1709, 0.7148], ["O", 0.1276, 0.1292, 0.4134], ["O", 0.9398, 0.8275, 0.6926], ["O", 0.4512, 0.3153, 0.5424], ["Ca", 0.6317, 0.228, 0.5592], ["O", 0.2184, 0.683, 0.9036], ["Ca", 0.2742, 0.0255, 0.4544]]}, "structure_after_r2scan": {"lattice_angstrom": [[11.361, 0.0, 0.0], [0.0, 11.361, 0.0], [0.0, 0.0, 35.562]], "sites_fractional": [["Ge", 0.0076, 0.019, 0.3996], ["Ge", 0.2416, 0.2237, 0.3923], ["Ge", 0.0221, 0.5195, 0.4056], ["Ge", 0.2224, 0.738, 0.4], ["Ge", 0.5269, 0.0262, 0.4004], ["Ge", 0.7383, 0.2361, 0.3988], ["Ge", 0.5146, 0.5188, 0.3979], ["Ge", 0.7284, 0.7404, 0.4046], ["Ge", 0.1257, 0.381, 0.3615], ["Ge", 0.3823, 0.1153, 0.3561], ["Ge", 0.116, 0.8745, 0.3598], ["Ge", 0.3705, 0.6308, 0.3614], ["Ge", 0.6253, 0.376, 0.3605], ["Ge", 0.8733, 0.1277, 0.3587], ["Ge", 0.6273, 0.8779, 0.3616], ["Ge", 0.8761, 0.6271, 0.3655], ["Ge", 0.0015, 0.2534, 0.3201], ["Ge", 0.2471, 0.9939, 0.319], ["Ge", 0.9946, 0.7478, 0.3203], ["Ge", 0.2525, 0.5017, 0.3201], ["Ge", 0.502, 0.2526, 0.319], ["Ge", 0.7512, 0.9987, 0.3195], ["Ge", 0.4993, 0.7528, 0.3207], ["Ge", 0.7527, 0.5024, 0.3214], ["Ge", 0.125, 0.125, 0.2795], ["Ge", 0.375, 0.375, 0.2795], ["Ge", 0.125, 0.625, 0.2795], ["Ge", 0.375, 0.875, 0.2795], ["Ge", 0.625, 0.125, 0.2795], ["Ge", 0.875, 0.375, 0.2795], ["Ge", 0.625, 0.625, 0.2795], ["Ge", 0.875, 0.875, 0.2795], ["Ge", 0.0, 0.0, 0.2396], ["Ge", 0.25, 0.25, 0.2396], ["Ge", 0.0, 0.5, 0.2396], ["Ge", 0.25, 0.75, 0.2396], ["Ge", 0.5, 0.0, 0.2396], ["Ge", 0.75, 0.25, 0.2396], ["Ge", 0.5, 0.5, 0.2396], ["Ge", 0.75, 0.75, 0.2396], ["Ge", 0.125, 0.375, 0.1997], ["Ge", 0.375, 0.125, 0.1997], ["Ge", 0.125, 0.875, 0.1997], ["Ge", 0.375, 0.625, 0.1997], ["Ge", 0.625, 0.375, 0.1997], ["Ge", 0.875, 0.125, 0.1997], ["Ge", 0.625, 0.875, 0.1997], ["Ge", 0.875, 0.625, 0.1997], ["Ge", 0.0, 0.25, 0.1597], ["Ge", 0.25, 0.0, 0.1597], ["Ge", 0.0, 0.75, 0.1597], ["Ge", 0.25, 0.5, 0.1597], ["Ge", 0.5, 0.25, 0.1597], ["Ge", 0.75, 0.0, 0.1597], ["Ge", 0.5, 0.75, 0.1597], ["Ge", 0.75, 0.5, 0.1597], ["Ge", 0.125, 0.125, 0.1198], ["Ge", 0.375, 0.375, 0.1198], ["Ge", 0.125, 0.625, 0.1198], ["Ge", 0.375, 0.875, 0.1198], ["Ge", 0.625, 0.125, 0.1198], ["Ge", 0.875, 0.375, 0.1198], ["Ge", 0.625, 0.625, 0.1198], ["Ge", 0.875, 0.875, 0.1198], ["Ge", 0.9996, 0.0005, 0.0798], ["Ge", 0.2489, 0.2501, 0.0796], ["Ge", 0.9975, 0.5018, 0.0803], ["Ge", 0.2495, 0.7515, 0.081], ["Ge", 0.504, 0.9943, 0.0806], ["Ge", 0.7505, 0.2543, 0.0763], ["Ge", 0.504, 0.4987, 0.0778], ["Ge", 0.7475, 0.7478, 0.0771], ["Ge", 0.1165, 0.3734, 0.0404], ["Ge", 0.3829, 0.124, 0.0427], ["Ge", 0.1276, 0.8781, 0.0414], ["Ge", 0.3712, 0.6254, 0.0416], ["Ge", 0.635, 0.391, 0.0323], ["Ge", 0.8794, 0.1212, 0.0376], ["Ge", 0.6153, 0.8678, 0.0359], ["Ge", 0.878, 0.6235, 0.037], ["Ge", 0.9862, 0.2639, 0.9958], ["Ge", 0.2678, 0.9909, 0.0032], ["Ge", 0.023, 0.7375, 0.0005], ["Ge", 0.2274, 0.518, 0.0045], ["Ge", 0.5246, 0.2286, 0.0026], ["Ge", 0.7332, 0.0107, 0.0], ["Ge", 0.4613, 0.7614, 0.9963], ["Ge", 0.7973, 0.4891, 0.9874], ["Ca", 0.5356, 0.8124, 0.9005], ["Ca", 0.6726, 0.1299, 0.7332], ["O", 0.9116, 0.7683, 0.7795], ["Ca", 0.4138, 0.2277, 0.6047], ["Ca", 0.3671, 0.0203, 0.5529], ["Ca", 0.0964, 0.7786, 0.5797], ["Ca", 0.2856, 0.7886, 0.501], ["O", 0.4884, 0.7049, 0.9515], ["O", 0.6107, 0.2285, 0.6068], ["Ca", 0.4657, 0.9423, 0.7001], ["Sc", 0.7981, 0.926, 0.5634], ["O", 0.63, 0.1344, 0.4161], ["O", 0.1005, 0.4059, 0.5706], ["O", 0.2313, 0.3263, 0.6888], ["Sc", 0.4521, 0.1249, 0.7907], ["O", 0.455, 0.2304, 0.9588], ["Ca", 0.0775, 0.6437, 0.7779], ["Ca", 0.7466, 0.8375, 0.6681], ["O", 0.8839, 0.7819, 0.867], ["Ca", 0.4473, 0.587, 0.8202], ["O", 0.6911, 0.6612, 0.7039], ["O", 0.6275, 0.6217, 0.4134], ["O", 0.4097, 0.7277, 0.8628], ["O", 0.7961, 0.2679, 0.5261], ["O", 0.674, 0.5078, 0.6129], ["O", 0.2887, 0.4546, 0.9646], ["Ca", 0.4089, 0.34, 0.4783], ["Ca", 0.2361, 0.2953, 0.5451], ["O", 0.2328, 0.4052, 0.4944], ["O", 0.4571, 0.1175, 0.7357], ["Ca", 0.5914, 0.0245, 0.623], ["Ca", 0.0888, 0.1756, 0.7109], ["O", 0.424, 0.0953, 0.6526], ["O", 0.9089, 0.2803, 0.6115], ["O", 0.0661, 0.2903, 0.7643], ["O", 0.7842, 0.9727, 0.6179], ["O", 0.6232, 0.2021, 0.8869], ["O", 0.1225, 0.6328, 0.4208], ["O", 0.8917, 0.1077, 0.8916], ["O", 0.632, 0.5106, 0.5216], ["Ca", 0.2758, 0.5011, 0.6612], ["Ca", 0.1116, 0.2941, 0.462], ["O", 0.8164, 0.3, 0.8133], ["O", 0.3071, 0.0387, 0.807], ["Ca", 0.7825, 0.419, 0.4868], ["O", 0.2854, 0.8509, 0.6843], ["O", 0.4775, 0.4834, 0.4441], ["Ca", 0.2604, 0.9096, 0.7618], ["Ca", 0.6306, 0.7835, 0.7552], ["O", 0.7708, 0.9985, 0.5108], ["O", 0.4378, 0.541, 0.6952], ["Ca", 0.1155, 0.1234, 0.7983], ["O", 0.9968, 0.7975, 0.9556], ["Ca", 0.7699, 0.5797, 0.5629], ["Ca", 0.1051, 0.0449, 0.5469], ["O", 0.7693, 0.9801, 0.9537], ["O", 0.9498, 0.0105, 0.8078], ["Ca", 0.2981, 0.9059, 0.8534], ["Sc", 0.9411, 0.3279, 0.5566], ["Ca", 0.2593, 0.2596, 0.955], ["O", 0.1143, 0.0162, 0.7431], ["Ca", 0.5221, 0.4545, 0.5746], ["O", 0.2121, 0.0488, 0.9616], ["O", 0.8525, 0.339, 0.9809], ["O", 0.2548, 0.8944, 0.5885], ["Sc", 0.0014, 0.8602, 0.8309], ["O", 0.3478, 0.8661, 0.9833], ["O", 0.8046, 0.2769, 0.4409], ["O", 0.1803, 0.6592, 0.6265], ["O", 0.4432, 0.8189, 0.7519], ["O", 0.1646, 0.6765, 0.5335], ["Ca", 0.1836, 0.851, 0.9333], ["O", 0.9889, 0.4578, 0.4495], ["Ca", 0.0806, 0.527, 0.5065], ["Ca", 0.7262, 0.3418, 0.6406], ["Ca", 0.3386, 0.6675, 0.7318], ["O", 0.6276, 0.5996, 0.79], ["O", 0.2457, 0.9872, 0.5067], ["Ca", 0.8291, 0.6276, 0.8156], ["O", 0.9589, 0.9862, 0.4452], ["O", 0.2388, 0.1451, 0.5856], ["O", 0.2765, 0.5637, 0.7845], ["Ca", 0.5987, 0.9203, 0.4909], ["Ca", 0.6045, 0.5008, 0.7317], ["O", 0.5655, 0.9873, 0.56], ["Ca", 0.8723, 0.3212, 0.7519], ["Ca", 0.8917, 0.8547, 0.4876], ["O", 0.6283, 0.1216, 0.7985], ["O", 0.1035, 0.9391, 0.8806], ["O", 0.9681, 0.9009, 0.549], ["O", 0.1324, 0.2637, 0.8458], ["Ca", 0.3499, 0.7749, 0.6286], ["O", 0.4382, 0.6281, 0.5946], ["O", 0.9193, 0.5109, 0.7661], ["O", 0.6445, 0.1374, 0.9872], ["O", 0.3169, 0.2142, 0.896], ["Ca", 0.8713, 0.1429, 0.4845], ["Ca", 0.3479, 0.5839, 0.9189], ["Ca", 0.8942, 0.1093, 0.6487], ["O", 0.3301, 0.3971, 0.6074], ["O", 0.1252, 0.6247, 0.9866], ["Ca", 0.8799, 0.6517, 0.7238], ["Ca", 0.5674, 0.6225, 0.6516], ["Ca", 0.548, 0.7766, 0.5693], ["O", 0.4789, 0.7769, 0.5095], ["O", 0.1463, 0.6078, 0.7159], ["Ca", 0.9055, 0.9206, 0.9128], ["O", 0.8192, 0.553, 0.9443], ["Sc", 0.3005, 0.3166, 0.8514], ["Ca", 0.9955, 0.3846, 0.8218], ["Ca", 0.2086, 0.6296, 0.8474], ["O", 0.2989, 0.2323, 0.4385], ["O", 0.7394, 0.7695, 0.5519], ["O", 0.4314, 0.2859, 0.8133], ["O", 0.0149, 0.572, 0.8417], ["Ca", 0.5693, 0.6335, 0.4787], ["Ca", 0.0869, 0.1387, 0.8955], ["Ca", 0.8059, 0.1111, 0.8348], ["O", 0.4747, 0.9854, 0.4446], ["O", 0.9042, 0.4861, 0.5308], ["O", 0.2651, 0.8195, 0.4387], ["O", 0.0556, 0.2423, 0.953], ["Ca", 0.4327, 0.2561, 0.694], ["O", 0.6398, 0.3206, 0.7047], ["O", 0.7366, 0.7826, 0.4528], ["O", 0.6683, 0.9416, 0.7141], ["O", 0.5493, 0.8268, 0.6387], ["O", 0.0814, 0.1142, 0.6514], ["O", 0.0414, 0.2141, 0.5175], ["O", 0.4435, 0.9759, 0.8953], ["Ca", 0.1244, 0.2861, 0.6249], ["O", 0.1608, 0.8029, 0.8102], ["Ca", 0.6256, 0.2979, 0.8316], ["Ca", 0.9301, 0.9496, 0.7431], ["Ca", 0.1909, 0.4257, 0.7436], ["Ca", 0.9813, 0.6379, 0.9056], ["Ca", 0.7677, 0.1863, 0.9306], ["Ca", 0.2497, 0.5539, 0.5775], ["Ca", 0.2425, 0.0198, 0.6406], ["Ca", 0.1113, 0.7582, 0.6782], ["O", 0.3388, 0.4787, 0.8654], ["Sc", 0.4722, 0.1402, 0.9079], ["O", 0.8752, 0.1508, 0.713], ["O", 0.1237, 0.1253, 0.4122], ["O", 0.9292, 0.8138, 0.6917], ["O", 0.4453, 0.2567, 0.5379], ["Ca", 0.6346, 0.1811, 0.5467], ["O", 0.18, 0.6788, 0.9061], ["Ca", 0.2784, 0.0182, 0.448]]}, "definitions": "The barrier for holes is the channel's valence edge less the insulator's, and that for electrons is the insulator's conduction edge less the channel's. By our own rule, the glass's valence edge passes over one filled level for every 20 anions, which in oxides usually puts it 0.2 to 0.7 eV under the highest, and with nitrogen can put it further. Its conduction edge passes over up to as many empty levels that are spread over fewer than ten atoms.", "run_times": ["r²SCAN and HSE06 on the channel's crystal in our DFT code (8 atoms): 44 s on 16 vCPUs (Intel Xeon).", "melt, quench and vibrations of the glass with PET-MAD, 6 runs (115 atoms): 2,684 to 2,909 s each on 4 vCPUs (AMD EPYC).", "r²SCAN relaxation of the glass in our DFT code, 6 runs (115 atoms): 146 to 559 s each on 16 vCPUs (AMD EPYC, Intel Xeon).", "levels of the glass in our DFT code, once with HSE06 and twice with dielectric-dependent PBE0, 6 runs (115 atoms): 338 to 557 s each on 16 vCPUs (AMD EPYC, Intel Xeon).", "melt and quench of the insulator on the channel with PET-MAD, 10 runs (237 atoms): 529 to 1,147 s each on 16 vCPUs (AMD EPYC, Intel Xeon).", "r²SCAN relaxation of the stack in our DFT code, 10 runs (237 atoms): 375 to 648 s each on 16 vCPUs (AMD EPYC, Intel Xeon)."]}